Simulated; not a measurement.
{"formula": "Pd2Si", "space_group": "P-62m", "property": "dilute substitutional solute", "of": {"solute": "Ge"}, "method": {"name": "r²SCAN supercell, relaxed in a fixed cell and corrected for its strain", "program": "dft", "known_error": "In pure non-magnetic metals, plain r²SCAN missed 22 measured heats of solution by 0.13 eV on average and up to 0.5, 32 changes of volume by 0.6 Å³ and up to 3.8, with transition metals' the worst, and 18 bindings with a vacancy by 0.07 eV and up to 0.2, and all three heats at saturation were 0.3 to 0.7 eV too high; no compound was checked."}, "notes": ["One atom of Ge took the place of one of Si or Pd in a supercell of 54 atoms that repeats every 9.5 Å, and the atoms were relaxed in the fixed cell. Each of four unlike sites was calculated.", "An element's sites are numbered in the order in which the structure lists them."], "values": {"replaces": "Si", "site": ["Si", "2d", "1/3", "2/3", 0.5], "heat_of_solution_from_its_element_eV": -0.91, "chemical_potential_of_the_replaced_atom_for_that_heat_from_its_element_eV": -1.28, "heat_of_solution_at_saturation_eV": 0.03, "change_of_volume_Å3_per_solute_atom": 2.9}, "structure": {"cell": {"a": 6.463, "c": 3.51}, "sites": [["Pd", "3f", 0.3937, 0, 0], ["Pd", "3g", 0.7355, 0, 0.5], ["Si", "1a", 0, 0, 0], ["Si", "2d", "1/3", "2/3", 0.5]], "relaxed_in": "r²SCAN", "starting_structure": "a measured one from the Crystallography Open Database"}, "ground_state": {"method": "r²SCAN", "program": "dft", "energy_above_hull_meV_per_atom": 0, "magnetic_order": "none"}, "notes_on_the_results": {"notes": ["Its heat of solution on Si2 is −0.91 eV, counted from Ge (space group Fd-3m), so dissolving it gives off heat. That is for the growth of the host that favours the solute most, with a chemical potential, counted from the element at 0 K, of −1.28 eV for Si, in equilibrium with solid Pd₃Si from the Materials Project. The heat would be −0.58 eV on Si1, 1.23 eV on Pd1 and 1.87 eV on Pd2, in the growth that favours each. So those differences needn't be site preferences. The Ge prefers the site of Si2 to that of Pd1 by 2.77 eV where the host is grown poorest in Si, and the site of Si2 to that of Pd1 by 0.85 eV where it is poorest in Pd. At saturation the heat on Si2 is 0.03 eV, with chemical potentials, counted from the elements at 0 K, of −0.94 eV for Ge and −1.28 eV for Si, in equilibrium with solid Pd₆GeSi₂ from our own calculations. That heat depends on how stable solid Pd₆GeSi₂ really is, for which only a predicted structure was used. The higher the heat at saturation, the less dissolves.", "With the Ge on Si2, relaxing moves the nearest atoms: 9 Pd by 0.07 Å outwards on average. The Ge stays on the site, and as nearest neighbours has 9 Pd at 2.45 to 2.73 Å. By the cell's stress and the host's bulk modulus, each atom of Ge would swell the crystal by 2.9 Å³, or 20% of a mean atom's volume. This state has no moments, and no run started with one on the solute.", "On Si1 the Ge would change the volume by +3.2 Å³, and has 9 Pd at 2.50 to 2.57 Å. On Pd1 it would change the volume by +5.0 Å³, and has 5 Si at 2.71 to 2.84 Å and 6 Pd at 2.75 to 2.81 Å. On Pd2 it would change the volume by +4.8 Å³, and has 4 Si at 2.58 Å and 8 Pd at 2.66 to 2.98 Å.", "No site between the atoms was calculated. Each cell was relaxed again after the Ge had been pushed 0.3 Å off its place, so that no symmetry could hold it. That gained no more than 0.02 eV. A lower form may still have been missed. Zero-point motion and the entropy of vibrations are left out."]}, "run_times": {"this_property": ["Choice of a supercell: 2 s on 16 vCPUs (AMD EPYC).", "r²SCAN single point, 3 runs (9 atoms, 1,458 k-points): 24 to 33 s each on 4 vCPUs, summing to 87 s.", "r²SCAN single point, 8 runs (54 atoms): from 53 s (3×3×3 k-mesh, spin-polarised) to 5.4 min (243 k-points) on 16 vCPUs (AMD EPYC), summing to 19 min.", "r²SCAN relaxation in a fixed cell, 12 runs (54 atoms, 3×3×3 k-mesh): from 30 s (4 steps) to 93 s (5 steps) on 16 vCPUs (AMD EPYC), summing to 13 min.", "Together these used 8.4 vCPU-hours.", "Its runs, timed or not, include those on the perfect crystal, but not any shared ones behind its elements' energies and its competing phases."]}}